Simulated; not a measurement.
{"formula": "Cr3NiB3", "space_group": "Cmcm", "property": "orbital make-up of the electronic states", "method": {"name": "r²SCAN, with Löwdin's projections of the states", "program": "our DFT code", "known_error": "In our tests on 61 crystals, our DFT code and VASP agreed within 0.05 eV on a centre and 1 point on a share nine times in ten, but another choice of orbitals often changes a share by 10 to 60% of itself, and typically moves a centre by 0.1 eV, or by 0.3 for an early metal's d and 0.7 for a metal's p."}, "notes": ["Our DFT code projects the states on free atoms' orbitals, made orthogonal by Löwdin's method, and our own script averages over energy, so counts and shares are approximate.", "A shell's centre is the mean energy of the middle 80% of its filled states, over all its element's atoms, and its marks are the means around their 10% and 90% points. Its count includes its share of the bonds, so a formally empty shell has one too.", "Energies are from the Fermi level, and states are counted down to −12 eV, or −17 for Cr 3d and B 2p. A shell may have gaps between its marks, so its centre is a mean and needn't be a level. Weight in a distant band can pull a mark far out, and the centre too.", "Densities of states are of both spins, and are converged to about 5%, except beside narrow peaks and in dips. Those at the Fermi level are averaged over about 0.1 eV, so beside a steep edge they take in its tail.", "The rest of the states lies in shells that aren't named, such as most elements' outer s, or in no orbital, as between the atoms. Most metals' empty p shells aren't projected on, so their neighbours' counts and shares take in part of that weight.", "The remaining notes are on the crystal's structure and ground state.", "r²SCAN puts the magnetic metals Cr, Fe and Co too low in energy beside many of their compounds, so one that has been made can seem unstable, most of all where that element is among its competing phases.", "r²SCAN can give a metal moments that are too large, or that the real one lacks, and can choose the wrong order."], "structure": {"cell": {"a": 3.001, "b": 7.955, "c": 10.272}, "sites": [["Cr", "4c", 0, 0.0044, 0.25], ["Cr", "8f", 0, 0.2906, 0.1109], ["Ni", "4a", 0, 0, 0], ["B", "4c", 0, 0.7156, 0.25], ["B", "8f", 0, 0.4083, 0.6079]], "relaxed_in": "r²SCAN", "starting_structure": "a guess, made by putting other elements into another crystal's structure, and relaxing or resizing it with learned potentials"}, "values": {"filled_shells": {"Cr 3d": {"electrons_per_atom": 5.1, "centre_eV": -2.79, "lower_mark_eV": -6.2, "upper_mark_eV": -0.7}, "Ni 3d": {"electrons_per_atom": 8.7, "centre_eV": -3.15, "lower_mark_eV": -5.3, "upper_mark_eV": -1.2}, "B 2p": {"electrons_per_atom": 2.6, "centre_eV": -5.1, "lower_mark_eV": -9.0, "upper_mark_eV": -2.2}}, "states_at_the_fermi_level_per_eV_per_atom": 0.44, "mean_states_per_eV_per_atom_in_ranges_from_the_fermi_level": {"−1.5 to 0 eV": 0.55, "−0.3 to 0 eV": 0.36, "0 to 0.3 eV": 0.57, "0 to 1.5 eV": 0.84}, "shares_at_the_fermi_level_percent": {"Cr 3d": 79, "B 2p": 9, "Ni 3d": 9, "the rest": 3}, "states_at_the_fermi_level_per_eV_per_atom_of_its_element": {"Cr 3d": 0.8, "Ni 3d": 0.28, "B 2p": 0.093}}, "ground_state": {"method": "r²SCAN", "program": "our DFT code", "energy_above_hull_meV_per_atom": 34, "magnetic_order": "antiferromagnetic"}, "notes_on_the_results": {"notes": ["Within 1.5 eV of the Fermi level the density of states, per eV and atom and averaged over about 0.1 eV, is highest (1.09) at +0.45 eV. Within 1.5 eV of the Fermi level it is lowest (0.30) at −0.30 eV."]}, "run_times": {"this_property": ["Our DFT code, r²SCAN single point with density of states (14 atoms, 676 k-points, 3,703-point k-mesh for the density of states, spin-polarised): 3.8 min on 16 vCPUs (AMD EPYC)."]}}